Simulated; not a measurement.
{"formula": "ErCo2Ge2", "space_group": "I4/mmm", "property": "magnetic ground state among collinear orders", "method": {"name": "r²SCAN", "program": "our DFT code", "known_error": "On metals of V to Ni other than oxides and halides in our tests, it told rightly whether a magnet has a net moment or is an antiferromagnet in 82 of 96, made strong magnets' net moments 14% too large on average, and gave moments to 13 of 22 that have no magnetic order. Its competing phases and elements may have used one too. Put on one zero, their energies agreed within 0.13 meV per atom in nine of ten, but about one magnetic run in fifty ended in another state."}, "notes": ["The moments are spins alone, and a site's is that within a sphere whose radius is about 0.4 of its atom's shortest bond.", "Er is calculated as trivalent, with its 4f electrons held in the core, so their moment and levels are left out. Its PAW file is pslibrary's, regenerated with an added f projector that was set by agreement with VASP.", "r²SCAN can give a metal moments that are too large, or that the real one lacks, and can choose the wrong order."], "caution": "Some of these results are doubtful; see the notes after them.", "values": {"magnetic_order_without_4f_moments": "antiferromagnetic", "kind_of_order_is_decided_in_this_method": true, "net_moment_without_4f_moments_μB_per_formula_unit": 0.0, "site_moments_without_4f_moments_μB": {"Co": [0.85, -0.85]}, "list_of_orders": [{"order": "the ground state's order (spins opposed in half of the Co–Co pairs at 2.81 Å and all at 4.90 Å)", "energy_meV_per_magnetic_atom": -25}, {"order": "spins opposed in half of the Co–Co pairs at 2.81 Å and none at 4.90 Å", "energy_meV_per_magnetic_atom": -18.1}, {"order": "spins opposed in all of the Co–Co pairs at 2.81 Å and none at 4.90 Å", "energy_meV_per_magnetic_atom": -1.3}, {"order": "spins opposed in none of the Co–Co pairs at 2.81 Å and all at 4.90 Å (0.4 μB on Co)", "energy_meV_per_magnetic_atom": -0.6}, {"order": "parallel spins (0.5 μB on Co)", "energy_meV_per_magnetic_atom": 0}]}, "structure": {"cell": {"a": 3.976, "c": 9.79}, "sites": [["Er", "2a", 0, 0, 0], ["Co", "4d", 0, 0.5, 0.25], ["Ge", "4e", 0, 0, 0.3706]], "relaxed_in": "r²SCAN", "starting_structure": "a calculated one from the Materials Project"}, "measured": ["The measured magnetic order of its Er atoms is antiferromagnetic, on a polycrystal, at low temperature (quoted by Kong et al., arXiv:1311.3321, 2013). The calculation holds the 4f electrons of Er in the core, and so leaves out their moments.", "A real order can be non-collinear, or repeat over a longer distance than any of the few arrangements that are calculated."], "ground_state": {"method": "r²SCAN", "program": "our DFT code", "energy_above_hull_meV_per_atom": 0}, "notes_on_the_results": {"notes": ["By their coarse meshes of k-points, the list's energies can be several meV off.", "Spins are opposed in half of the Co–Co pairs at 2.81 Å and in all at 3.98 Å.", "This is the lowest state found from 16 collinear starts. The list's distances and energies, per Co, are from rougher runs with fewer k-points, on one structure close to the final one. With the two compared states relaxed and with the full k-points, this state lies 21 meV per Co below the state without moments. The list leaves out further states, from +9.3 up.", "In its magnetic order, a distortion strains the crystal by up to 1.2%, which is averaged out in the structure that is given."]}}